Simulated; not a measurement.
{"formula": "La6RhAu2C", "space_group": "P2_1/c", "property": "electric field gradients and quadrupole couplings", "method": {"name": "r²SCAN", "program": "dft", "known_error": "These runs use's own PAW data, which differ from the ground state's."}, "notes": ["The gradients are for atoms at rest. Vzz is the tensor's principal value of largest size. A coupling is the size of eQVzz/h, for the isotope's tabulated quadrupole moment Q (Stone, IAEA, INDC(NDS)-0833, 2021). A site's number counts its element's sites in the structure's order.", "Spin–orbit coupling is left out, which can move the gradients at and beside Au. In our tests it moved some heavy elements' by next to nothing, and Bi's in Bi₂Se₃ by over half."], "caution": "Some of these results are doubtful; see the notes after them.", "structure": {"cell": {"a": 7.081, "b": 7.677, "c": 12.7, "beta": 123.84}, "sites": [["La", "4e", 0.1363, 0.1817, 0.4368], ["La", "4e", 0.2718, 0.7018, 0.4439], ["La", "4e", 0.3793, 0.0314, 0.2615], ["Rh", "2a", 0, 0, 0], ["Au", "4e", 0.2146, 0.09, 0.7565], ["C", "2d", 0.5, 0, 0.5]], "relaxed_in": "r²SCAN", "starting_structure": "a calculated one from the Alexandria database"}, "values": {"sites": {"La1": {"Vzz_1e21_V_per_m2": -15.4, "asymmetry": 0.2, "isotope": "139La", "quadrupole_coupling_size_MHz": 76.6, "highest_NQR_line_MHz": 16.4}, "La2": {"Vzz_1e21_V_per_m2": -18.0, "asymmetry": 0.49, "isotope": "139La", "quadrupole_coupling_size_MHz": 89.9, "highest_NQR_line_MHz": 18.8}, "La3": {"Vzz_1e21_V_per_m2": -15.8, "asymmetry": 0.67, "isotope": "139La", "quadrupole_coupling_size_MHz": 78.5, "highest_NQR_line_MHz": 16.0}, "Rh": {"Vzz_1e21_V_per_m2": -1.21, "asymmetry": 0.65}, "Au": {"Vzz_1e21_V_per_m2": -14.5, "asymmetry": 0.8, "Vzz_axis": "at 34° to its shortest bond (to La)", "isotope": "197Au", "quadrupole_coupling_size_MHz": 192, "highest_NQR_line_MHz": 106}, "C": {"Vzz_1e21_V_per_m2": -0.38, "asymmetry": 0.71}}}, "ground_state": {"method": "r²SCAN", "program": "dft", "energy_above_hull_meV_per_atom": 45, "magnetic_order": "none"}, "notes_on_the_results": {"notes": ["By Löwdin's projections in the DFT code, Au's d orbitals hold 9.56 electrons, and dxy + dx²−y² − (dxz + dyz)/2 − dz² is 0.00, with z along the axis of Vzz. These counts move charge from anions to cations, so they compare only between sites with like neighbours, and to about 0.03 electron. A positive imbalance makes Vzz more positive, but uneven p orbitals, which aren't counted, often outweigh it.", "The gradient at Au is less sure than the known error says. Those of linear gold(I) were 11 to 38% too small, and those of square-planar gold(III) up to 1.9 mm/s off, most of all where the measured one is near zero.", "At La1, La2, La3, Rh and C, a coarser mesh of k-points may change the gradient by up to a quarter, or by 0.04 × 10²¹ V/m² where it is small."]}, "run_times": {"this_property": ["r²SCAN single point with electric field gradients (20 atoms, 336 k-points): 46 s on 16 vCPUs (Intel Xeon).", "r²SCAN single point with electric field gradients on a coarser k-mesh as a check (20 atoms, 168 k-points): 87 s on 4 vCPUs (Intel Xeon).", "r²SCAN single point (20 atoms, 168 k-points): 78 s on 16 vCPUs (Intel Xeon).", "Together these used 39 vCPU-minutes."]}}